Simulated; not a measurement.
{"formula": "CsHo(SeO4)2", "space_group": "P-3", "property": "Bader charges", "method": {"name": "r²SCAN, with Bader's analysis of the density", "program": "our DFT code", "known_error": "In our tests on ten compounds of lanthanides with 4f in the core, our DFT code's charge on the lanthanide was 0.03 to 0.08 e higher than VASP's, and no other element's differed by more."}, "notes": ["Sites are numbered by element in the order of the structure's list, and are given only where an element's atoms differ by 0.05 e or more.", "A Bader charge is not an oxidation state: in a salt it's usually smaller, and in an alloy it also counts how the atoms share the space.", "Our own script averages the atoms' charges, and gives any maximum of the density on a bond between two like atoms of a non-metal or metalloid to those atoms.", "The remaining notes are on the crystal's structure and ground state.", "Ho is calculated as trivalent, with its 4f electrons held in the core, so their moment and levels are left out. Its PAW file is pslibrary's, regenerated with an added f projector that was set by agreement with VASP.", "The gap in r²SCAN is usually too narrow, but the 4f levels that are left out, above all Pr's and Tb's, can really lie inside a wide gap, and make the real one narrower still."], "values": {"mean_charges_e": {"Cs": 0.92, "Ho": 2.33, "Se": 3.03, "O": -1.16}, "charges_of_unlike_sites_e": {"O1": -1.1, "O2": -1.19}, "mean_basin_volumes_Å3": {"Cs": 37.5, "Ho": 13.3, "Se": 8.5, "O": 18.4}}, "structure": {"cell": {"a": 5.437, "c": 8.936}, "sites": [["Cs", "1a", 0, 0, 0], ["Ho", "1b", 0, 0, 0.5], ["Se", "2d", "1/3", "2/3", 0.2844], ["O", "2d", "1/3", "2/3", 0.1036], ["O", "6g", 0.0815, 0.3582, 0.3489]], "relaxed_in": "r²SCAN", "starting_structure": "a calculated one from the Alexandria database"}, "ground_state": {"method": "r²SCAN", "program": "our DFT code", "energy_above_hull_meV_per_atom": 0, "magnetic_order_without_4f_moments": "none"}, "notes_on_the_results": {"notes": ["The basins leave out 6% of the cell, where the density is under 0.001 electrons per bohr³."]}, "run_times": {"this_property": ["Our DFT code, r²SCAN single point with Bader charges (12 atoms, 192 k-points): 28 s on 4 vCPUs (Intel Xeon)."]}}